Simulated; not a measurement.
{"film": "amorphous In–Ga–Zn oxide (In:Ga:Zn = 5:1:3)", "defect": "one added H", "method": "Plane-wave PAW DFT in VASP 6.6.1, with the potentials In_d, Ga_d_GW, Zn, O and H, at 450 eV, in a periodic amorphous cell of about 72 metal atoms, made self-consistent at the one k-point (¼, ¼, ¼). Each run begins with a rough one in PBEsol, which in a charged cell gives a BRMIX warning, as it starts from neutral atoms. Every run is a single point at a structure that r²SCAN relaxed in our DFT code, in a cell that a learned potential had quenched. A defect's structure is a minimum from a search about one site. It needn't be the lowest there, nor its charge the stable one. The cell has one defect for about 100 O, and a uniform background cancels any charge. Its O are matched to the perfect film's by the least movement, which also names any vacant site, and a distance from the defect is from the nearest of that site and its H. r²SCAN and LAK are meta-GGAs, and HSE06 is a screened hybrid. A quadrupole coupling, as NMR sees it, is C_Q = eQV_zz/h, where V_zz is the largest principal value in size of the electric field gradient at the nucleus, with the atoms at rest and no spin. η is that tensor's asymmetry, from 0 to 1, and near 1 the sign of C_Q means little. Q is 2.85783 for ²H, −25.58 for ¹⁷O, 772 for ¹¹⁵In, 107 for ⁷¹Ga and 122 for ⁶⁷Zn, in mb (Pyykkö, Mol. Phys. 116, 1328, 2018), the last good to 8%. The cores are frozen, so their polarisation is left out. The atoms described are any H, any hydroxyl's O, the nearest metal to any H on metal and, where electrons are trapped, the nearby metal or pair of metals whose spheres gain most s electrons in r²SCAN. Beside an H, those must also match the metals that hold the electrons in our DFT code. If that leaves no O or no metal, the most changed one is added, which is that within 4 Å whose 1s level the defect moves most, up or down. In, Ga and Zn count as bonded to O within 2.65, 2.35 and 2.5 Å, and to H within 2.45, 2.2 and 2.25, and H to O within 1.3.", "film's_making": "The film is modelled by 6 cubic, periodic and stoichiometric cells of 168 atoms, with no surface and no hydrogen of their own. A learned potential cooled each from a melt, at 10 K/ps from 1,900 to 700 K, at no pressure. 2 more of this film's cells were dropped for beginning to crystallise. r²SCAN relaxed the cells to zero pressure, though a cube keeps a shear stress of about 1 GPa, and aged them: it put a vacancy (neutral, and +2) or a proton at each O, or a hydride beside each metal atom, relaxed, undid that and relaxed again, and kept any form that was over 0.04 eV lower with no O–O or metal–metal bond. A wider search can still find lower ones. A sputtered or ALD film isn't made so, and its structure may differ.", "known_errors": "Against PySCF's r²SCAN with all electrons in 11 small molecules, the gradients at In, Ga and Zn were on average 10 to 12% too small with the usual potentials, and 2 to 4% with semicore ones, which free the next s and p shells. With either they were about 4% too small at O, and 3% too large at H. In four cells of amorphous InGaZnO₄, semicore potentials raised In's by 10%, Ga's by 9% and Zn's by 4%. No value here is corrected for that. In five defects' cells with the usual potentials, a cutoff of 600 eV or four k-points moved an element's in r²SCAN by under 1% on average. No larger cell was tried, and no second code has repeated a film.", "lab_check": "Against seven measured couplings of Zn, Ga and O in crystalline oxides and hydroxides, r²SCAN's median miss was 20%, which misses our bar of 15%, LAK's 20% and HSE06's 18%. r²SCAN's were 20 to 26% too small at three Ga, 43% at the one Zn, and up to 17% too large at three O. With semicore potentials, which we tried afterwards, its median miss was 18%. We found none at In or H, or in a film.", "series": "Quadrupole couplings: added H atoms in amorphous In–Ga–Zn oxide (In:Ga:Zn = 5:1:3)", "cell": {"name": "cell 5, site 89", "atoms_with_no_defect": "In40 Ga8 Zn24 O96", "side_Å": 12.97, "film's_density_g/cm³": 6.31}, "charge": "+1", "hydrogen_is": "a hydroxyl", "atoms_within_4_Å_of_the_defect_or_described_below,_by_their_numbers_in_this_cell,_xyz_in_Å": "H 168: 0.00 0.00 0.00; O 93: -0.24 0.49 0.81; O 161: 0.47 -1.48 -1.30; O 80: -1.18 1.21 -1.81; O 151: 1.86 1.31 -1.01; Zn 58: -1.73 1.89 0.02; In 29: 0.92 -0.90 2.27; O 116: -0.64 -2.08 1.54; In 23: 1.33 2.09 1.01; In 17: 0.71 0.32 -2.59; In 39: -1.27 -2.41 -0.60; O 162: -2.76 -1.10 0.11; O 100: 2.51 0.38 1.60; In 16: -2.16 -0.41 2.06; Zn 48: 3.24 0.12 -0.24; O 89: -0.52 3.26 0.79; Ga 47: 1.96 -2.58 -1.40; In 34: -3.09 0.05 -1.85; O 86: -0.55 -0.09 3.57; O 155: -2.52 1.69 2.05; O 83: 3.39 -1.60 -0.98; O 104: -3.62 1.55 -0.47", "nuclei": [{"nucleus": "²H of atom 168", "is": "a hydroxyl's H", "neighbours_(and_how_many_O_each_metal_has)": "nearest O at 0.975 and 2.03 Å; its O has Zn at 2.20 Å (5 O), In at 2.25 Å (6 O), In at 2.32 Å (5 O), In at 2.46 Å (6 O)", "C_Q_MHz": {"r²SCAN": 0.263, "LAK": 0.263, "HSE06": 0.265}, "η": {"r²SCAN": 0.01, "LAK": 0.01, "HSE06": 0.01}}, {"nucleus": "¹⁷O of atom 93", "is": "a hydroxyl's O", "neighbours_(and_how_many_O_each_metal_has)": "Zn at 2.20 Å (5 O), In at 2.25 Å (6 O), In at 2.32 Å (5 O), In at 2.46 Å (6 O); H at 0.975 Å", "from_the_defect_Å": 0.98, "in_the_perfect_film": "Zn at 2.00 Å (4 O), In at 2.18 Å (6 O), In at 2.22 Å (6 O), In at 2.25 Å (5 O)", "moved_from_there_Å": 0.3, "in_the_perfect_film_in_r²SCAN": {"C_Q_MHz": 4.81, "η": 0.5}, "C_Q_MHz": {"r²SCAN": -5.64, "LAK": -6.03, "HSE06": -5.58}, "η": {"r²SCAN": 0.25, "LAK": 0.23, "HSE06": 0.25}}, {"nucleus": "¹¹⁵In of atom 29", "is": "the most changed metal within 4 Å", "neighbours": "O at 2.01, 2.09, 2.13, 2.14 and 2.32 Å; nearest metal In at 3.13 Å", "from_the_defect_Å": 2.61, "in_the_perfect_film": "O at 2.05, 2.07, 2.14, 2.15 and 2.25 Å; nearest metal In at 3.06 Å", "moved_from_there_Å": 0.12, "in_the_perfect_film_in_r²SCAN": {"C_Q_MHz": 246, "η": 0.66}, "C_Q_MHz": {"r²SCAN": 242, "LAK": 238, "HSE06": 255}, "η": {"r²SCAN": 0.88, "LAK": 0.89, "HSE06": 0.89}}], "other_atoms_within_4_Å": {"columns": "the atom (and its neighbours), its distance from the defect in Å, C_Q in MHz in the perfect film in r²SCAN, the same here in r²SCAN, LAK and HSE06, and η here in r²SCAN", "rows": ["O 161 (In2Ga) 2.03 5.37 4.83 4.45 5.09 0.12", "O 80 (In3Zn) 2.48 -1.93 1.92 1.80 2.04 0.95", "O 151 (In2Zn2) 2.49 -1.22 -1.38 -1.26 -1.52 0.83", "Zn 58 (5 O, was 4 O) 2.56 17.4 29.2 29.9 29.4 0.43", "O 116 (In4) 2.67 1.98 -1.24 -1.17 -1.30 0.81", "In 23 (6 O) 2.68 114 118 116 125 0.37", "In 17 (6 O) 2.71 -134 -120 -121 -126 0.79", "In 39 (5 O) 2.79 132 -180 -177 -193 0.66", "O 162 (In4) 2.97 1.96 1.74 1.64 1.83 0.18", "O 100 (In2Zn2) 3.00 -1.70 -1.72 -1.63 -1.80 0.46", "In 16 (6 O) 3.02 143 141 140 147 0.26", "Zn 48 (4 O) 3.25 -18.6 -17.8 -18.0 -18.6 0.35", "O 89 (In2Zn2) 3.40 1.02 -1.17 -1.06 -1.23 0.51", "Ga 47 (4 O) 3.53 7.9 7.3 7.3 7.6 0.27", "In 34 (6 O) 3.61 249 251 249 263 0.51", "O 86 (In4) 3.62 3.43 3.62 3.42 3.81 0.58", "O 155 (In3Zn, was In4) 3.66 2.79 2.60 2.38 2.83 0.91", "O 83 (InGaZn) 3.88 4.48 4.47 4.09 4.69 0.39", "O 104 (In2Zn2) 3.97 2.82 2.56 2.49 2.63 0.76"]}, "run_times": ["r²SCAN ground state, with core levels and field gradients, in VASP, 2 runs (168 to 169 atoms): 788 to 848 s each on 16 vCPUs (AMD EPYC, Intel Xeon).", "LAK ground state, with core levels and field gradients, in VASP (169 atoms): 1,175 s on 16 vCPUs (AMD EPYC).", "HSE06 ground state, with core levels and field gradients, in VASP (169 atoms): 3,767 s on 16 vCPUs (AMD EPYC)."]}